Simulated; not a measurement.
{"film": "amorphous In–Zn oxide (In:Zn = 2:1)", "defect": "one H in an oxygen vacancy", "method": "Plane-wave PAW DFT in VASP 6.6.1, with the potentials In_d, Ga_d_GW, Zn, O and H, at 450 eV, in a periodic amorphous cell of about 72 metal atoms, made self-consistent at the one k-point (¼, ¼, ¼). Each run begins with a rough one in PBEsol, which in a charged cell gives a BRMIX warning, as it starts from neutral atoms. Every run is a single point at a structure that r²SCAN relaxed in our DFT code, in a cell that a learned potential had quenched. A defect's structure is a minimum from a search about one site. It needn't be the lowest there, nor its charge the stable one. The cell has one defect for about 100 O, and a uniform background cancels any charge. Its O are matched to the perfect film's by the least movement, which also names any vacant site, and a distance from the defect is from the nearest of that site and its H. r²SCAN and LAK are meta-GGAs, and HSE06 is a screened hybrid. A quadrupole coupling, as NMR sees it, is C_Q = eQV_zz/h, where V_zz is the largest principal value in size of the electric field gradient at the nucleus, with the atoms at rest and no spin. η is that tensor's asymmetry, from 0 to 1, and near 1 the sign of C_Q means little. Q is 2.85783 for ²H, −25.58 for ¹⁷O, 772 for ¹¹⁵In, 107 for ⁷¹Ga and 122 for ⁶⁷Zn, in mb (Pyykkö, Mol. Phys. 116, 1328, 2018), the last good to 8%. The cores are frozen, so their polarisation is left out. The atoms described are any H, any hydroxyl's O, the nearest metal to any H on metal and, where electrons are trapped, the nearby metal or pair of metals whose spheres gain most s electrons in r²SCAN. Beside an H, those must also match the metals that hold the electrons in our DFT code. If that leaves no O or no metal, the most changed one is added, which is that within 4 Å whose 1s level the defect moves most, up or down. In, Ga and Zn count as bonded to O within 2.65, 2.35 and 2.5 Å, and to H within 2.45, 2.2 and 2.25, and H to O within 1.3.", "film's_making": "The film is modelled by 8 cubic, periodic and stoichiometric cells of 168 atoms, with no surface and no hydrogen of their own. A learned potential cooled each from a melt, at 30 K/ps from 1,900 to 700 K, at no pressure. Most compositions were cooled more slowly, but those like this one then tend to crystallise. r²SCAN relaxed the cells to zero pressure, though a cube keeps a shear stress of about 1 GPa, and aged them: it put a vacancy (neutral, and +2) or a proton at each O, or a hydride beside each metal atom, relaxed, undid that and relaxed again, and kept any form that was over 0.04 eV lower with no O–O or metal–metal bond. A wider search can still find lower ones. A sputtered or ALD film isn't made so, and its structure may differ.", "known_errors": "Against PySCF's r²SCAN with all electrons in 11 small molecules, the gradients at In, Ga and Zn were on average 10 to 12% too small with the usual potentials, and 2 to 4% with semicore ones, which free the next s and p shells. With either they were about 4% too small at O, and 3% too large at H. In four cells of amorphous InGaZnO₄, semicore potentials raised In's by 10%, Ga's by 9% and Zn's by 4%. No value here is corrected for that. In five defects' cells with the usual potentials, a cutoff of 600 eV or four k-points moved an element's in r²SCAN by under 1% on average. No larger cell was tried, and no second code has repeated a film.", "lab_check": "Against seven measured couplings of Zn, Ga and O in crystalline oxides and hydroxides, r²SCAN's median miss was 20%, which misses our bar of 15%, LAK's 20% and HSE06's 18%. r²SCAN's were 20 to 26% too small at three Ga, 43% at the one Zn, and up to 17% too large at three O. With semicore potentials, which we tried afterwards, its median miss was 18%. We found none at In or H, or in a film.", "series": "Quadrupole couplings: single H atoms in oxygen vacancies in amorphous In–Zn oxide (In:Zn = 2:1)", "cell": {"name": "cell 2, site 166", "atoms_with_no_defect": "In48 Zn24 O96", "side_Å": 13.0, "film's_density_g/cm³": 6.48}, "charge": "−1", "hydrogen_is": "H on metal", "metals_about_the_vacant_site_in_the_perfect_film": "In3Zn", "atoms_within_4_Å_of_the_defect_or_described_below,_by_their_numbers_in_this_cell,_xyz_in_Å": "the vacant site: 0.21 -0.53 0.19; H 167: 0.00 0.00 0.00; Zn 65: -0.05 1.54 -0.25; In 11: 1.41 -0.74 -1.20; In 29: 0.05 -1.07 2.10; O 116: 1.93 -1.45 0.79; O 112: -0.72 -1.41 -1.97; O 91: -0.43 -2.94 1.18; O 161: -1.95 -0.36 1.93; O 105: -1.77 2.35 0.13; O 95: 1.29 2.65 0.59; O 101: 1.50 0.26 2.90; In 35: -1.21 -3.19 -0.76; O 123: 2.77 0.90 -1.37; O 149: 0.01 2.60 -1.97; In 12: 1.70 -3.57 0.66; O 140: 0.74 -3.72 -1.23; Zn 68: -2.84 -1.13 -2.13; In 38: 1.42 2.37 2.67; In 13: 3.28 -1.01 2.50; In 25: -2.20 2.64 -2.04", "about_this_form": ["A wider search in r²SCAN has since found a lower form at this site and charge.", "In r²SCAN this form's highest filled level lies over the conduction edge or within 0.3 eV of it, so in a larger cell the band may take its electrons.", "Its H is bonded as at charge +1, and metals nearby trap the two further electrons. Except in Ga-rich films with no In, such forms nearly always lie over their site's form at +1 in HSE06, even with the Fermi level at the conduction edge.", "The film doesn't go back once this defect is undone, so its changes include a lasting rearrangement."], "nuclei": [{"nucleus": "²H of atom 167", "is": "an H on metal", "neighbours_(and_how_many_O_each_metal_has)": "Zn at 1.56 Å (3 O), In at 1.99 Å (3 O), In at 2.36 Å (5 O); nearest O at 2.53 and 2.54 Å", "C_Q_MHz": {"r²SCAN": 0.062, "LAK": 0.064, "HSE06": 0.063}, "η": {"r²SCAN": 0.59, "LAK": 0.6, "HSE06": 0.61}}, {"nucleus": "¹⁷O of atom 116", "is": "the most changed O within 4 Å", "neighbours_(and_how_many_O_each_metal_has)": "In at 2.13 Å (6 O), In at 2.18 Å (3 O), In at 2.22 Å (5 O), In at 2.32 Å (5 O)", "from_the_defect_Å": 2.04, "in_the_perfect_film": "In at 2.07 Å (6 O), In at 2.09 Å (5 O), In at 2.11 Å (6 O)", "moved_from_there_Å": 1.0, "in_the_perfect_film_in_r²SCAN": {"C_Q_MHz": 2.65, "η": 0.53}, "C_Q_MHz": {"r²SCAN": -3.11, "LAK": -2.84, "HSE06": -3.15}, "η": {"r²SCAN": 0.35, "LAK": 0.39, "HSE06": 0.32}}, {"nucleus": "⁶⁷Zn of atom 65", "is": "the nearest metal to an H on metal", "neighbours": "O at 1.93, 1.94 and 2.02 Å; H at 1.56 Å; nearest metal Zn at 2.75 Å", "from_the_defect_Å": 1.56, "in_the_perfect_film": "O at 1.91, 1.97, 2.04 and 2.07 Å; nearest metal In at 2.85 Å", "moved_from_there_Å": 1.17, "in_the_perfect_film_in_r²SCAN": {"C_Q_MHz": -27.2, "η": 0.98}, "C_Q_MHz": {"r²SCAN": 21.2, "LAK": 21.5, "HSE06": 21.8}, "η": {"r²SCAN": 0.5, "LAK": 0.5, "HSE06": 0.56}}, {"nucleus": "¹¹⁵In of atom 11", "is": "a metal with a share of the trapped electrons", "neighbours": "O at 2.15, 2.18 and 2.36 Å; H at 1.99 Å; nearest metal Zn at 2.87 Å", "from_the_defect_Å": 1.85, "in_the_perfect_film": "O at 2.07, 2.07, 2.16, 2.18, 2.23 and 2.56 Å; nearest metal In at 3.10 Å", "moved_from_there_Å": 2.14, "s_electrons_gained_in_r²SCAN": 0.15, "in_the_perfect_film_in_r²SCAN": {"C_Q_MHz": 278, "η": 0.5}, "C_Q_MHz": {"r²SCAN": -173, "LAK": -194, "HSE06": -188}, "η": {"r²SCAN": 0.9, "LAK": 0.79, "HSE06": 0.92}}], "other_atoms_within_4_Å": {"columns": "the atom (and its neighbours), its distance from the defect in Å, C_Q in MHz in the perfect film in r²SCAN, the same here in r²SCAN, LAK and HSE06, and η here in r²SCAN", "rows": ["In 29 (5 O and 1 H, was 5 O) 1.99 227 -156 -155 -164 0.56", "O 112 (In3Zn, was In2Zn2) 2.52 -3.22 2.91 2.63 2.95 0.19", "O 91 (In3Zn) 2.68 -2.09 -1.34 -1.30 -1.42 0.67", "O 161 (In2Zn) 2.77 5.31 4.95 4.58 5.23 0.45", "O 105 (In3Zn) 2.95 1.90 2.30 2.11 2.48 0.21", "O 95 (In2Zn2, was In3Zn) 3.01 3.02 3.53 3.32 3.74 0.69", "O 101 (In3) 3.10 3.15 5.35 4.93 5.66 0.21", "In 35 (5 O) 3.16 213 -321 -317 -341 0.99", "O 123 (In2Zn) 3.22 2.63 4.79 4.31 4.94 0.74", "O 149 (In2Zn2) 3.26 2.42 1.90 1.84 1.97 0.88", "In 12 (6 O) 3.42 66 144 143 154 0.39", "O 140 (In3Zn) 3.54 2.85 3.64 3.46 3.95 0.77", "Zn 68 (4 O) 3.72 -28.5 -33.2 -33.5 -34.5 0.29", "In 38 (5 O) 3.84 -115 165 165 177 0.40", "In 13 (5 O) 3.87 282 234 231 248 0.54", "In 25 (6 O) 4.00 -170 -151 -151 -159 0.59"]}, "run_times": ["r²SCAN ground state, with core levels and field gradients, in VASP, 2 runs (168 atoms): 677 to 731 s each on 16 vCPUs (AMD EPYC).", "LAK ground state, with core levels and field gradients, in VASP (168 atoms): 818 s on 16 vCPUs (AMD EPYC).", "HSE06 ground state, with core levels and field gradients, in VASP (168 atoms): 2,482 s on 16 vCPUs (Intel Xeon)."]}